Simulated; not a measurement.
{"formula": "NaZnP", "space_group": "P4/nmm", "property": "dielectric response", "method": {"name": "r²SCAN perturbation theory, at 0 K", "program": "dft", "known_error": "In our tests against measurements, in r²SCAN, electronic permittivities of main-group and closed-shell compounds were typically 4% too high (65 crystals), and static ones under 20 were 4% off (85, mostly measured at room temperature)."}, "notes": ["In our tests on crystals that have gaps under 1.5 eV and no Pb or Bi, the electronic permittivity was up to 40% off.", "The indices and the reflectance, at normal incidence, hold well below the gap and above the vibrations, and the polarisability is by Clausius and Mossotti's relation. A single permittivity is a mean over directions, and the single index and the reflectance follow from the mean electronic permittivity. The principal indices are listed lowest first, and the birefringence is their spread.", "Tensors have x along a and y in the plane of a and b, and a Born tensor is that of the atom at its site's listed position, with a row for each direction of the field.", "The listed frequencies are harmonic, at Γ and transverse, with each degenerate set given once. Stability away from Γ wasn't calculated.", "The remaining notes are on the crystal's structure and ground state.", "A real form can lie above another if it is made at high pressure or temperature. DFT can also misrank two forms, as r²SCAN puts rutile above anatase, and hcp Co above bcc.", "The gap in r²SCAN is typically 20 to 30% too narrow, by our tests."], "caution": "Some of these results are doubtful; see the notes after them.", "values": {"static_permittivity": 15.7, "electronic_permittivity": 7.87, "ionic_permittivity": 7.82, "refractive_index": 2.8, "principal_refractive_indices": [2.492, 2.949, 2.949], "birefringence": 0.457, "reflectance_below_the_gap": 0.225, "electronic_polarisability_Å3_per_formula_unit": 9.26, "static_permittivity_tensor": [[18.2, 0, 0], [0, 18.2, 0], [0, 0, 10.8]], "electronic_permittivity_tensor": [[8.69, 0, 0], [0, 8.69, 0], [0, 0, 6.21]], "born_charges_e": [{"site": "Na", "mean": 1.2, "tensor": [[1.09, 0, 0], [0, 1.09, 0], [0, 0, 1.41]]}, {"site": "Zn", "mean": 1.62, "tensor": [[2.12, 0, 0], [0, 2.12, 0], [0, 0, 0.62]]}, {"site": "P", "mean": -2.82, "tensor": [[-3.21, 0, 0], [0, -3.21, 0], [0, 0, -2.03]]}], "infrared_active_frequencies_cm-1": [125, 178, 206, 291], "permittivity_that_each_adds": [0.01, 1.17, 6.3, 0.35], "other_optical_frequencies_cm-1": [117, 130, 148, 187, 239, 301], "highest_polar_longitudinal_frequency_cm-1": 321}, "structure": {"origin_choice": 2, "cell": {"a": 4.03, "c": 6.864}, "sites": [["Na", "2c", 0.25, 0.25, 0.3552], ["Zn", "2a", 0.75, 0.25, 0], ["P", "2c", 0.25, 0.25, 0.7886]], "relaxed_in": "r²SCAN", "starting_structure": "a calculated one from the Materials Project"}, "ground_state": {"method": "r²SCAN", "program": "dft", "energy_above_hull_meV_per_atom": 21, "magnetic_order": "none"}, "notes_on_the_results": {"notes": ["The k-mesh may be coarse for the vibrations. It wasn't refined further, since a small error in their forces would change the static permittivity by under 4%.", "The least direct gap is only 1.21 eV in r²SCAN, whose gaps are usually too narrow, so the electronic permittivity and the figures that grow with it may be too large. In our tests r²SCAN's ε∞ was 7% above measurement in GaAs, but 29% in Cu₂O, whose band edge has d states.", "Of the 7.82 that the ions add to the mean permittivity, 6.30 comes from the vibration at 206 cm⁻¹ (kinetic energy 74% P, 16% Zn and 10% Na) and 1.17 from that at 178 cm⁻¹ (80% Na). The polar vibrations' mean frequency, weighted by what each adds and taken over inverse squares, is 203 cm⁻¹.", "The lowest optical vibration's kinetic energy is 51% Zn, 33% P and 16% Na, and the highest one's 100% P.", "The structure's symmetry forbids piezoelectricity.", "The remaining notes are on the crystal's structure and ground state.", "The crystal lies 21 meV per atom above another structure of this formula, one built by analogy with a form of KZnP, in space group P6_3/mmc."]}, "run_times": {"this_property": ["r²SCAN DFPT Γ-point phonons, permittivity and Born charges with their ground state (6 atoms, 192 k-points, 1,352-point k-mesh for the density and further k-points of its own for the field's response): 36 s on 16 vCPUs (Intel Xeon)."]}}